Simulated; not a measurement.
{"formula": "Mn3Ge", "space_group": "I4mm", "property": "phonon-limited electrical resistivity", "method": {"name": "An attempt at harmonic phonons and their coupling to each spin's electrons by linear response in PBEsol, without spin–orbit coupling, and then at the Boltzmann equation with the spins held as they came out, whose result our own script scales to the converged plasma energies", "program": "dft"}, "notes": ["Magnons and disorder of the spins are left out. They add to the resistivity and mix the two spins' currents, the more so the nearer the ordering temperature is, which isn't calculated here.", "These numbers are for spins that are held in order, which can itself make directions differ. If the real crystal orders only below 300 K, or not at all, then at 300 K its current isn't polarised, and any disordered moments may scatter more than the phonons do.", "It's in PBEsol since we don't run r²SCAN's linear response on magnets.", "The remaining notes are on the crystal's structure and ground state.", "r²SCAN can give a metal moments that are too large, or that the real one lacks, and can choose the wrong order.", "r²SCAN's large moments on Mn made several metals' volumes over 5% too large in our tests."], "caution": "Some of these results are doubtful; see the notes after them.", "values": {"resistivity_300K_microohm_cm": null}, "structure": {"cell": {"a": 3.837, "c": 7.483}, "sites": [["Mn", "2a", 0, 0, 0], ["Mn", "4b", 0, 0.5, 0.2395], ["Ge", "2a", 0, 0, 0.4823]], "relaxed_in": "r²SCAN", "starting_structure": "a calculated one from the Alexandria database"}, "ground_state": {"method": "r²SCAN", "program": "dft", "energy_above_hull_meV_per_atom": 24, "magnetic_order": "antiferromagnetic"}, "notes_on_the_results": {"notes": ["No value is given. PBEsol loses or turns 46% of its moments, so the response would be of another state than the ground state's. Either state may be the real one.", "Its electrons' mean free path would be only a few atomic spacings, where the Boltzmann equation fails. The run's numbers follow all the same. They may be far off.", "The DFT code relaxed the crystal again in PBEsol, starting from the ground state's magnetic order, where its volume is 15.3% smaller. The moments within its atoms' spheres are 46% below the ground state's. Linear response gave its harmonic phonons and their coupling to each spin's electrons, on a mesh that stands for a supercell 13 Å wide.", "With the spins held as they came out, the Boltzmann equation gives a perfect crystal 300 μΩ cm from phonons at 300 K, as the inverse of its mean conductivity. It is 250 in the plane of a and b, and 504 along c. The mean free path, weighted by the current, is 0.659 nm. That is so short that a real crystal's resistivity would begin to saturate.", "Carriers, in PBEsol: those of each spin have a plasma energy of 1.49 eV and 0.57 states per eV per atom, with λ = 1.17 and λ_tr = 1.12. λ_tr counts each collision by how much it turns the current.", "The two spins conduct alike along every direction, so the current isn't polarised.", "By Drude's formula, the resistivity is scaled from the plasma energies on the Fermi surface's mesh to the converged ones. On half as many points along each axis of that mesh, it differs by up to 3%. For a spin that carries much of the current, the density of states on the mesh for the Fermi surface is 4% below the converged one, so λ is probably about as much too low. The phonons' own mesh wasn't refined. At q = (0, 0, 0.5), q = (0.5, 0, 0), q = (0.5, 0, 0.5) and q = (0.5, 0.5, 0) in the reciprocal axes of the cell that is given, where a distortion would double the magnetic cell, the phonons are merely interpolated, so an instability there could be missed.", "The remaining notes are on the crystal's structure and ground state.", "The crystal's relaxation began in space group Fm-3m with 4 atoms in the primitive cell, and didn't keep that symmetry.", "Another structure of this formula, one from our own calculations in space group I4/mmm, lies 17 meV per atom below the crystal."], "on_the_method": {"known_error": "It leaves out magnons and disorder of the spins, and in our tests it gave 0.24 to 0.79 times the measured resistivities of seven magnets that are ordered at 300 K, and Fe's current a polarisation of 21%, against 77% measured in a film (arXiv:2412.20531). Those runs had passed the checks that this one failed."}}, "run_times": {"this_property": ["PBEsol single point, 2 runs (8 atoms, spin-polarised): 7 s (72 k-points) and 19 s (968 k-points) on 4 vCPUs (AMD EPYC).", "PBEsol relaxation, 2 runs (8 atoms, spin-polarised): 15 s (392 k-points, 2 steps) and 31 s (384 k-points, 8 steps) on 4 vCPUs (AMD EPYC).", "PBEsol DFPT electron–phonon coupling with its ground state and Boltzmann resistivity (8 atoms, 486 k-points, 18-point q-mesh, 9,216-point fine k- and q-mesh, spin-polarised): 40 min on 60 vCPUs (Intel Xeon).", "Together these used 40 vCPU-hours."]}}